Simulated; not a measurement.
{"formula": "PdPt2Cu6", "space_group": "R-3m", "property": "optical response and colour of a metal", "method": {"name": "r²SCAN", "program": "dft", "known_error": "In our tests on 21 metals, its reflectance near 633 nm missed the measured one by 4 percentage points in the median, but by 19 to 28 in copper, TiN and AuAl₂, and in an earlier test by 38 in VN."}, "notes": ["The spectrum is that of independent particles, without local fields or spin–orbit coupling. The free electrons' damping isn't calculated, but taken as 0.1 eV. The transitions between bands are smeared by 0.1 eV, and their lifetimes, which would smooth peaks and dips, are left out.", "A reflectance is a flat surface's at normal incidence, and the colour is that of its mirror reflection in daylight. They and ε are means over polarisations. The film is free-standing and has that mean ε, and the sunlight is AM1.5G. The sphere is far smaller than the wavelength, and a value for a range is a mean over photon energy. The dip is the lowest clear local minimum from 390 to 750 nm, and its place is only rough.", "r²SCAN puts the filled d bands of Cu too high, so any transitions from them begin too low, in a true metal by some tenths of an eV.", "The lowest plasmon is taken as the first energy at which ε₁ rises through zero with an ε₂ under 2, or under 5 if that zero is sharp. The strongest peak of energy loss can lie far higher. Over 8 eV ε₁ often grazes zero, so the plasmon can be many eV wide, and another zero could have counted. Its energy hasn't been tested against measurement."], "structure": {"cell": {"a": 7.141, "c": 7.882}, "sites": [["Pd", "3a", 0, 0, 0], ["Pt", "6c", 0, 0, 0.3328], ["Cu", "18g", 0.3334, 0, 0.5]], "relaxed_in": "r²SCAN", "starting_structure": "a calculated one from the Alexandria database"}, "values": {"unscreened_plasma_energy_of_free_electrons_eV": 5.52, "least_unscreened_plasma_energy_over_polarisations_eV": 4.76, "polarisation_of_plasmon_and_onset": "along c", "lowest_plasmon_eV": 13.36, "interband_onset_eV": null, "reflectance_percent": {"450 nm": 62, "550 nm": 60, "633 nm": 61, "650 nm": 62}, "permittivity_at_633_nm": {"ε1": -7.6, "ε2": 21}, "dip_in_reflectance": {"wavelength_nm": 540, "reflectance_percent": 60}, "interband_ε2": {"0.5 eV": 30, "0.75 eV": 47, "1 eV": 40, "1.25 eV": 33, "1.5 eV": 28, "2 eV": 21, "3 eV": 10, "5 eV": 4.2}, "plasmonic_quality_−ε1/ε2_at_633_nm": 0.35, "colour_CIELAB": {"L*": 82, "a*": 1, "b*": -2, "C*": 2}, "sunlight_absorbed_by_an_opaque_piece_percent": 34, "daylight_through_a_10_nm_film_percent": 21, "width_of_hyperbolic_range_eV": 0.0, "absorption_of_a_small_sphere_in_water_um2_per_um3": {"400 to 700 nm": 16, "700 to 1350 nm": 4.3}, "mean_interband_ε2_from_800_to_2500_nm": 38}, "ground_state": {"method": "r²SCAN", "program": "dft", "energy_above_hull_meV_per_atom": 78, "magnetic_order": "none"}, "notes_on_the_results": {"notes": ["The free electrons' plasma energy is 5.52 eV (4.8 across c and 6.8 along c). The plasmon is given for light polarised along c, where the crystal conducts best. That polarisation's ε₁ first rises through zero at 4.88 eV, but with an ε₂ of 4.9 that is too damped to count as a plasmon. With such a loss a zero counts only if its width is under a fifth of its energy, and this one's width is 2.02 eV. The lowest zero that is sharp, or has little loss, is the plasmon at 13.36 eV.", "Up to 8 eV, the mean ε₂ of the transitions between bands has local peaks of 47 at 0.8 eV and 5.3 at 5.5 eV. For light polarised along c, the ε₂ of the transitions between bands is already over 1 at 0.3 eV, the lowest energy that is looked at, so no onset is given. A clear window, in which it stays under 1 just above the plasmon, is looked for only where the plasmon lies under 5 eV.", "At 633 nm, by axis, ε is −9.4 + 26i across c and −4.0 + 13i along c. Depending on the polarisation, it reflects 65% across c and 54% along c, a contrast of 11 points.", "Between 0.5 and 5 eV, a small sphere of it in water absorbs with its most prominent peak at 4.76 eV, where its cross-section for each volume is 91 μm² per μm³ and ε is −1.3 + 4.0i for the polarisation that absorbs most. The sphere's plasmon needs ε₁ near −3.5 and a small ε₂.", "From 5.95 eV to 6.45 eV, ε₁ is negative for one polarisation and positive for another, and that is the widest of several such stretches. But to count as hyperbolic it has to be larger in size than ε₂ in both, and no such range is 0.05 eV wide. Within that stretch it comes nearest at 6.27 eV, where ε is −0.34 + 3.6i across c and 0.40 + 4.3i along c."]}, "run_times": {"this_property": ["r²SCAN single point with independent-particle optics (9 atoms, 540 k-points, 139 bands, k·p interpolation between the k-points): 3.7 min on 4 vCPUs (Intel Xeon)."]}}